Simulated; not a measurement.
{"formula": "Mn(BH4)2", "space_group": "I4_1/acd", "property": "effective masses", "method": {"name": "r²SCAN without spin–orbit coupling or phonons, as the bare bands' conductivity masses, averaged over each edge's carriers at 300 K", "program": "The DFT code and BoltzTraP2 26.3.1", "known_error": "We have no test on magnets or on bands as narrow as its holes', whose masses depend strongly on the functional, and whose real carriers often hop as small polarons."}, "notes": ["A carrier's mass is the harmonic mean over directions.", "The distance to the next band is the least at one k-point, among the states within 0.1 eV of the edge.", "The moments are held in their order, which a real crystal may have lost at 300 K. Another order, even of nearly the same energy, can halve or double a heavy mass.", "The remaining notes are on the crystal's structure and ground state.", "r²SCAN can choose the wrong magnetic order, or give one to a crystal that really has none."], "caution": "The crystal's structure or ground state is in some doubt; see the notes after the results.", "structure": {"origin_choice": 2, "cell": {"a": 7.684, "c": 12.105}, "sites": [["Mn", "8a", 0, 0.25, 0.375], ["B", "16e", 0.0213, 0, 0.25], ["H", "32g", 0.0742, 0.0071, 0.831], ["H", "32g", 0.115, 0.1271, 0.2377]], "relaxed_in": "r²SCAN", "starting_structure": "a calculated one from the Materials Cloud three-dimensional crystals database, as copied in the data set Massive Atomic Diversity"}, "values": {"electron_mass_mₑ": 2.9, "electron_masses_by_direction_mₑ": {"in the ab plane": 3.2, "along c": 2.3}, "electron_density_of_states_mass_mₑ": 2.5, "effective_density_of_conduction_states_at_300_K_per_cm3": 9.8e+19, "conduction_bottom_at": "Γ", "distance_to_the_next_conduction_band_of_its_spin_eV": 0.32, "hole_mass_mₑ": 7.4, "hole_masses_by_direction_mₑ": {"in the ab plane": 8.0, "along c": 6.4}, "hole_density_of_states_mass_mₑ": 5.4, "effective_density_of_valence_states_at_300_K_per_cm3": 3.1e+20, "valence_top_at": "Γ", "distance_to_the_next_valence_band_of_its_spin_eV": 0.0}, "ground_state": {"method": "r²SCAN", "program": "dft", "energy_above_hull_meV_per_atom": 0, "magnetic_order": "antiferromagnetic"}, "notes_on_the_results": {"notes": ["The remaining notes are on the crystal's structure and ground state.", "Without a U, the gap in r²SCAN of a compound with moments on an open d shell can be several times too narrow."]}, "run_times": {"this_property": ["r²SCAN single point with band energies, 5 runs (44 atoms, 5×5×5 k-mesh, spin-polarised): from 9 s (bands at 3 k-points) to 56 s (bands at 320 k-points) on 16 vCPUs (AMD EPYC), summing to 2.3 min.", "BoltzTraP2, band interpolation and Boltzmann transport (44 atoms, 22 bands, 166 irreducible k-points): 10 s on 4 vCPUs (AMD EPYC).", "Together these used 38 vCPU-minutes."]}}